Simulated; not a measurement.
{"formula": "CuC8H16S4Br", "space_group": "I4", "property": "orbital make-up of the electronic states", "method": {"name": "r²SCAN+rVV10, with Löwdin's projections of the states", "program": "our DFT code", "known_error": "In our tests on 61 crystals, our DFT code and VASP agreed within 0.05 eV on a centre and 1 point on a share nine times in ten, but another choice of orbitals often changes a share by 10 to 60% of itself, and typically moves a centre by 0.1 eV, or by 0.3 for an early metal's d and 0.7 for a metal's p."}, "notes": ["Our DFT code projects the states on free atoms' orbitals, made orthogonal by Löwdin's method, and our own script averages over energy, so counts and shares are approximate.", "A shell's centre is the mean energy of the middle 80% of its filled states, over all its element's atoms, and its marks are the means around their 10% and 90% points. Its count includes its share of the bonds, so a formally empty shell has one too.", "Energies are from the valence-band top, and states are counted down to −12 eV, or −17 for C 2p, S 3p and Br 4p. A shell may have gaps between its marks, so its centre is a mean and needn't be a level. Weight in a distant band can pull a mark far out, and the centre too.", "The shares of the highest filled and the lowest empty state are means over any states that are degenerate with them. Those within 0.3 eV can differ, since a flatter band nearby can outweigh that state.", "The rest of the states lies in shells that aren't named, such as most elements' outer s, or in no orbital, as between the atoms. Most metals' empty p shells aren't projected on, so their neighbours' counts and shares take in part of that weight.", "These states are calculated without spin–orbit coupling, which would split Br 4p.", "The remaining notes are on the crystal's structure and ground state.", "r²SCAN binds monovalent Cu in halides too weakly against divalent Cu and the metal, by 0.3 to 0.5 eV for each Cu atom in our tests against measurement. So it makes the real CuCl, CuBr and CuI unstable, and halides with less Cu too stable.", "r²SCAN+rVV10 puts Cu's and Ag's filled d levels too high, so such a compound's gap is typically 0.6 to 1.1 eV too narrow, and can close."], "structure": {"cell": {"a": 8.629, "c": 8.153}, "sites": [["Cu", "2a", 0, 0, 0.0127], ["C", "8c", 0.118, 0.3185, 0.2223], ["C", "8c", 0.1832, 0.7865, 0.285], ["H", "8c", 0.0864, 0.3935, 0.3248], ["H", "8c", 0.1165, 0.8493, 0.3779], ["H", "8c", 0.1112, 0.6855, 0.6369], ["H", "8c", 0.1793, 0.2708, 0.8377], ["S", "8c", 0.057, 0.7363, 0.1151], ["Br", "2a", 0, 0, 0.7102]], "relaxed_in": "r²SCAN+rVV10", "starting_structure": "a measured one from the Crystallography Open Database"}, "values": {"filled_shells": {"Cu 3d": {"electrons_per_atom": 9.8, "centre_eV": -1.33, "lower_mark_eV": -3.0, "upper_mark_eV": -0.4}, "C 2p": {"electrons_per_atom": 3.2, "centre_eV": null, "lower_mark_eV": null, "upper_mark_eV": -4.6}, "H 1s": {"electrons_per_atom": 0.6, "centre_eV": -6.95, "lower_mark_eV": -10.5, "upper_mark_eV": -4.1}, "S 3p": {"electrons_per_atom": 4.1, "centre_eV": null, "lower_mark_eV": null, "upper_mark_eV": -1.8}, "Br 4p": {"electrons_per_atom": 5.7, "centre_eV": -2.57, "lower_mark_eV": -3.7, "upper_mark_eV": -1.2}}, "shares_within_0.3_eV_of_the_valence_band_top_percent": {"Cu 3d": 56, "S 3p": 37, "H 1s": 2, "C 2p": 2, "the rest": 3}, "shares_within_0.3_eV_of_the_conduction_band_bottom_percent": {"S 3p": 35, "C 2p": 21, "H 1s": 8, "Cu 3d": 2, "the rest": 33}, "shares_of_the_highest_filled_state_percent": {"Cu 3d": 56, "S 3p": 38, "H 1s": 2, "C 2p": 1, "the rest": 3}, "shares_of_the_lowest_empty_state_percent": {"S 3p": 34, "C 2p": 21, "H 1s": 8, "Cu 3d": 2, "the rest": 35}}, "ground_state": {"method": "r²SCAN+rVV10", "program": "our DFT code", "energy_above_hull_meV_per_atom": 66, "magnetic_order": "none"}, "notes_on_the_results": {"notes": ["Part of C 2p lies far down, among the s bands, which pull its lower mark down to −11.8 eV, and can pull its centre too, which comes out at −7.26 eV, so neither is given as a value.", "Part of S 3p lies far down, among the s bands, which pull its lower mark down to −9.3 eV, and can pull its centre too, which comes out at −4.61 eV, so neither is given as a value."]}, "run_times": {"this_property": ["Our DFT code, r²SCAN+rVV10 single point with density of states (30 atoms, 5×5×5 k-mesh, 10×10×10 k-mesh for the density of states): 47 s on 16 vCPUs (AMD EPYC)."]}}